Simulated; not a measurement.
{"formula": "Y3Co4Al4", "space_group": "I-43m", "property": "plasma frequency and Fermi velocity", "method": {"name": "r²SCAN", "program": "The DFT code and BoltzTraP2 26.3.1", "known_error": "In our tests on 28 metals, its plasma frequencies missed the measured ones by 13% in the median and were mostly too high, most of all in the magnets Fe and FeSn, at 1.7 and 2.6 times the measured."}, "notes": ["BoltzTraP2 interpolated the bands from 1690 irreducible k-points. The sums over the Fermi surface are at 300 K, without spin–orbit coupling, averaged over magnetic domains. The plasma frequency is Drude's, unscreened. All electrons are taken to have one mean free path λ, which isn't calculated. Correlations that make electrons heavier are left out.", "These are the figures of the magnetic order that is given, and can change much with that order.", "The remaining notes are on the crystal's structure and ground state.", "r²SCAN puts the magnetic metals Cr, Fe and Co too low in energy beside many of their compounds, so one that has been made can seem unstable, most of all where that element is among its competing phases."], "caution": "The crystal's structure or ground state is in some doubt; see the notes after the results.", "structure": {"cell": {"a": 7.281}, "sites": [["Y", "6b", 0, 0.5, 0.5], ["Co", "8c", 0.1203, 0.1203, 0.1203], ["Al", "8c", 0.3028, 0.3028, 0.3028]], "relaxed_in": "r²SCAN", "starting_structure": "a calculated one from the Alexandria database"}, "values": {"plasma_frequency_eV": 1.85, "rms_fermi_velocity_1e5_m_per_s": 1.8, "resistivity_times_mean_free_path_1e-16_ohm_m2": 28.3}, "ground_state": {"method": "r²SCAN", "program": "dft", "energy_above_hull_meV_per_atom": 67, "magnetic_order": "antiferromagnetic"}, "notes_on_the_results": {"notes": ["On their own k-mesh, these sums have 0.71 states per eV and atom at the Fermi level.", "The remaining notes are on the crystal's structure and ground state.", "DFT often gives a metal weak moments that the real one lacks, so this one's may not be real.", "In its magnetic order, a distortion strains the crystal by up to 0.7% and shifts atoms by up to 0.03 Å, which is averaged out in the structure that is given."]}, "run_times": {"this_property": ["r²SCAN single point with band energies, 14 runs (22 atoms, 256 k-points, spin-polarised): from 2.1 min (bands at 52 k-points) to 4.7 min (bands at 320 k-points) on 16 vCPUs (AMD EPYC), summing to 45 min.", "BoltzTraP2, band interpolation and Boltzmann transport, 5 runs (22 atoms, 18 bands): from 4 s (52 irreducible k-points) to 18 s (1,690 irreducible k-points) on 4 vCPUs (Intel Xeon), summing to 36 s.", "Together these used 12 vCPU-hours."]}}